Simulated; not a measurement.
{"formula": "TlLaTeS", "space_group": "R-3m", "property": "Bader charges", "method": {"name": "r²SCAN+rVV10, with Bader's analysis of the density", "program": "our DFT code", "known_error": "In our tests on over 100 crystals, our DFT code's and VASP's mean charges of an element differed by 0.01 e in the median, and by about 0.3 e at most, in perchlorates, where our DFT code's match a calculation with all the electrons."}, "notes": ["A Bader charge is not an oxidation state: in a salt it's usually smaller, and in an alloy it also counts how the atoms share the space.", "Our own script averages the atoms' charges, and gives any maximum of the density on a bond between two like atoms of a non-metal or metalloid to those atoms.", "The values leave out spin–orbit coupling.", "The remaining notes are on the crystal's structure and ground state.", "The gap in r²SCAN+rVV10 is typically 20 to 30% too narrow, by our tests.", "With spin–orbit coupling a gap in r²SCAN+rVV10 is usually too narrow, so it needn't be nearer the real one than the gap without."], "structure": {"cell": {"a": 4.692, "c": 41.762}, "sites": [["Tl", "6c", 0, 0, 0.197], ["La", "6c", 0, 0, 0.3774], ["Te", "6c", 0, 0, 0.0941], ["S", "6c", 0, 0, 0.3079]], "relaxed_in": "r²SCAN+rVV10", "starting_structure": "a calculated one from the Alexandria database"}, "values": {"mean_charges_e": {"Tl": 0.39, "La": 1.87, "Te": -1.0, "S": -1.26}, "mean_basin_volumes_Å3": {"Tl": 35.9, "La": 22.2, "Te": 44.2, "S": 30.2}}, "ground_state": {"method": "r²SCAN+rVV10", "program": "our DFT code", "energy_above_hull_meV_per_atom": 31, "magnetic_order": "none"}, "run_times": {"this_property": ["Our DFT code, r²SCAN+rVV10 single point with Bader charges (8 atoms, 169 k-points): 13 s on 4 vCPUs (AMD EPYC)."]}}